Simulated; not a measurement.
{"fragment": "AlH3(N(CH3)3)", "formula": "AlC3H12N", "covered_by": "PF3*, 3 in the cell, or 3.0 a nm²", "face": "RhAl(110)", "about": "Part of a network of reactions for the thermal atomic layer deposition of RhAl on itself. The slab was cut from the crystal at rev-vdW-DF2's lattice (a = 2.990 Å), and is 6.4 Å thick, with its lowest 50% of atoms held and Al and Rh outermost. In rev-vdW-DF2 it had the lowest surface energy of 8 endings of 5 low-index faces that aren't polar, each in its smallest cell, at chemical potentials midway between those of the film's equilibria with its two neighbouring solids. In rev-vdW-DF2's tests of this slab with Cl, CO and an adatom, a finer k-mesh than the energies' moved an energy of adsorption by up to 0.04 eV (2.3%), a wider cell (where the site was the same) by 0.009 eV (0.5%), and more held layers by 0.06 eV (3.7%), where the percentages are of those energies' mean size.", "method": "Plane-wave PAW DFT in our DFT code. rev-vdW-DF2 made the structures and vibrations, from starts that learned potentials proposed, and r²SCAN+rVV10, optB88-vdW and RPBE are single points on those structures. optB88-vdW is close kin to rev-vdW-DF2, so their agreement shows little. RPBE has no dispersion, so it binds large fragments too weakly, to the slab and to each other. A star marks what is adsorbed. Energies are electronic, with no zero-point energy unless they say so. PET-MAD ran with D3 dispersion. The slab is Al32Rh32, with its lowest 32 atoms held, in a cell of 1.01 nm² by 25 Å, with a dipole correction. Its k-mesh is 2×2 shifted for structures and 3×3 for energies, which are extrapolated from a Gaussian smearing of 0.2 eV. Each energy had a search for lower electronic states. rev-vdW-DF2's also tested for a magnet, and the other methods have spin only where it found one. In a bond or a structure the slab's atoms are marked (s) and the layer's (l), and z is from the slab's highest atom under the layer alone. Atoms count as bonded within 1.22 times the sum of their covalent radii plus 0.1 Å, and hollows of different stacking aren't told apart. Wavenumbers are with the slab held still, so by the reduced mass the stretch of a bond to one of its atoms is too low, by up to about half where that atom is much the lighter. The layer is held still too, so the stretch of a heavy atom's bond to one of its light atoms can be several times too low. The layer's copies are spectators, and whatever the equation names is added to them. Every structure has that same count, which stay whole on the slab but are arranged anew, and its energy is taken against the layer alone, as its own search arranged it, which needn't be the lowest way. What is added can squeeze the spectators into the rest of a small cell, which can cost more than on a wide face at this coverage. Only a metal atom that is added, bare or in a complex, may bond to spectators, and not if one of its ligands is their like. Any other bond to one counts as another species, and so as another step. Whether such a layer would form, or last at a process's temperature, isn't tested here.", "the_layer_alone_in_rev-vdW-DF2": {"copies_by_their_bonds": {"P to 1 Rh": 3}}, "known_errors": ["Against 9 binding energies of H, O and small molecules on Ru, Rh and Ir, derived from measurements, the mean absolute error was 0.33 eV (29% of the mean size) in rev-vdW-DF2, 0.49 (43%) in r²SCAN+rVV10, 0.33 (29%) in optB88-vdW and 0.29 (25%) in RPBE. In rev-vdW-DF2, all of them were too strong. RPBE's error is mostly that of NH₃ and two alkanes, which it binds too weakly or not at all. In rev-vdW-DF2, 7 differences between them of over 0.2 eV (0.61 on average) were 25% off, and 100% had the right sign. So rev-vdW-DF2 missed our pass mark (0.2 eV and 25%, with differences under 50% off and 85% right in sign). Trends between faces are barely tested. No measured case had a halogen, a precursor or a large ligand, or was on Mo or a compound.", "In all 26 whole reactions that were checked against tabulated enthalpies (of metal halides, carbonyls and RuO₄), all four methods put the way from the gaseous precursor to the film too far uphill, by a mean 1.6 to 1.9 eV a molecule (47% to 57% of the mean size). Their spread doesn't show this error, and how it's shared among the steps is unknown.", "That check is of clean faces. Among spectators only two values were checked, water's binding among O on Ru and CO's barrier to burning among O on Rh (with 0.44 of a layer, against the measured 0.5), and the mean absolute error was 0.18 eV (20% of the mean size) in rev-vdW-DF2, 0.33 (37%) in r²SCAN+rVV10, 0.18 (21%) in optB88-vdW and 0.27 (30%) in RPBE. These are too few for a pass.", "A lower arrangement may exist. A fragment that is no step's reactant has seldom had such a start.", "Of 161 random states and tops on covered faces, a search twice as long from another seed found one lower by over 0.1 eV for 29 (18%), by 1.12 eV at most, and only a higher one for 25. It found one for 1 of the 2 that had none.", "In 14 random cases with no spin in the narrower cells, VASP's r²SCAN+rVV10 gave the saddles' heights over their two ends within 0.008 eV of this program's on average (1.0% of their mean size), and 0.04 eV at worst."], "search": "The learned potential PET-MAD relaxed 56 starts, and then 32 changes to the lowest. The starts brought the free molecule down onto the layer or into a hole in it, or took its poses from the clean face, so a lower form may lie behind a barrier. Some were set aside, as it broke up (2 starts). Another learned potential relaxed the lowest again. DFT relaxed 5 of the proposed structures.", "reaction": "AlH3(N(CH3)3)(g) → AlH3(N(CH3)3)*", "its_energy_eV": {"covered": {"rev-vdW-DF2": -3.03, "r²SCAN+rVV10": -3.48, "optB88-vdW": -2.95, "RPBE": -1.72, "range": "1.76 eV, 63% of their mean size (0.53 eV without RPBE)", "signs": "agree"}, "clean": {"rev-vdW-DF2": -3.18, "r²SCAN+rVV10": -3.62, "optB88-vdW": -3.03, "RPBE": -2.24}}, "rise_from_the_clean_face_eV": {"rev-vdW-DF2": 0.15, "r²SCAN+rVV10": 0.14, "optB88-vdW": 0.08, "RPBE": 0.51, "range": "0.43 eV, 195% of their mean size (0.07 eV without RPBE)", "signs": "agree"}, "entrance": "PET-MAD pressed the molecule through the layer onto the slab and lifted it off in several ways, and DFT relaxed only the highest point of the lowest one or two, with the height of its centre held and springs that keep its bonds from stretching far, which can raise it. A point whose layer then moved by over 0.8 Å is passed over, so the easiest way in may be lower. It lay 3.8 Å from the slab, and at -0.26 eV against the free molecule in rev-vdW-DF2. So no clear barrier over the gas was seen, but the potential may hide one further in. The layer moved by up to 0.7 Å in that relaxation, so a point further in may lie higher.", "in_rev-vdW-DF2": {"bonded": "Al to 1 Al and 2 Rh; H to 1 Al; H to 1 Rh (×2)", "bonded_on_the_clean_face": "Al to 1 Al and 2 Rh; H to 1 Rh (×2)", "bonds_to_the_slab_Å": {"Al1–Rh(s)": [2.43, 2.49], "Al1–Al(s)": [2.61], "H15–Al(s)": [1.93], "H16–Rh(s)": [1.66], "H17–Rh(s)": [1.71]}, "own_bonds_Å": {"Al1–N6": 2.0, "C2–N6": 1.49, "N6–C7": 1.49, "N6–C11": 1.49, "Al1–H15": 1.67, "Al1–H16": 1.93, "Al1–H17": 1.81}, "bader_charge_e": 0.61, "bader_charges_e": {"Al1": 2.18, "C2": 0.27, "N6": -1.16, "C7": 0.27, "C11": 0.27}, "work_function_eV": {"the_layer_alone": 5.28, "with_it": 3.47}, "wavenumbers_cm-1": "63 71 82 141 164 170 228 267 270 284 292 301 315 387 408 415 546 679 736 800 899 968 973 1034 1050 1084 1087 1220 1223 1226 1394 1397 1429 1433 1434 1436 1456 1459 1465 1532 1585 1711 2940 2942 2946 3024 3027 3040 3054 3060 3081", "to_the_nearest_spectators_Å": ["H8–F(l) 2.40", "H15–P(l) 2.84", "H17–P(l) 3.15"], "structure_Å": "Al1 0.00 0.00 1.81; C2 0.85 0.71 4.45; H3 0.28 1.63 4.27; H4 0.89 0.51 5.53; H5 1.87 0.83 4.06; N6 0.19 -0.43 3.76; C7 0.99 -1.68 3.95; H8 1.99 -1.54 3.52; H9 0.49 -2.51 3.45; H10 1.08 -1.89 5.03; C11 -1.17 -0.64 4.32; H12 -1.77 0.28 4.19; H13 -1.09 -0.88 5.39; H14 -1.67 -1.47 3.79; H15 -1.36 0.97 1.89; H16 -0.91 -1.68 1.50; H17 1.41 1.11 1.63; Al(s) -1.49 1.11 -0.03; Rh(s) 1.25 1.05 -0.07; Rh(s) -0.49 -1.43 -0.09; F(l) 3.98 -0.30 3.04; P(l) -2.39 3.60 2.16; P(l) 3.08 3.72 2.17"}, "doubts": ["Some of these results are doubtful; see the notes after them."], "notes_on_the_results": {"doubts": ["On PET-MAD 16 of 112 starts of AlH3(N(CH3)3)* on the clean face broke up, so it may split as it lands. Its state is only the lowest that stayed whole."]}, "run_times": ["a search for a fragment's layers with the learned potential PET-MAD (96 atoms): 1,509 s on 16 vCPUs (AMD EPYC).", "anneals by molecular dynamics, and relaxations with a learned potential, and not DFT (76 atoms): 101 s on one shared H100.", "relaxations with a learned potential, and not DFT, 2 runs (76 to 93 atoms): 1 to 2 s each on one shared H100.", "rev-vdW-DF2 relaxation of a slab in our DFT code, 10 runs (76 to 93 atoms): 58 to 291 s each on 16 vCPUs (AMD EPYC, Intel Xeon).", "rev-vdW-DF2 single point on a slab in our DFT code, with a search for lower electronic states, 7 runs (76 to 93 atoms): 16 to 698 s each on 16 vCPUs (AMD EPYC, Intel Xeon).", "a search for a fragment's poses with the learned potential PET-MAD (81 atoms): 670 s on 16 vCPUs (AMD EPYC).", "a search for a fragment's poses among spectators with the learned potential PET-MAD (93 atoms): 941 s on 16 vCPUs (Intel Xeon).", "r²SCAN+rVV10 single point on a slab in our DFT code, with a search for lower electronic states, 4 runs (76 to 93 atoms): 97 to 276 s each on 16 vCPUs (AMD EPYC, Intel Xeon).", "optB88-vdW single point on a slab in our DFT code, with a search for lower electronic states, 4 runs (76 to 93 atoms): 33 to 55 s each on 16 vCPUs (AMD EPYC).", "RPBE single point on a slab in our DFT code, with a search for lower electronic states, 4 runs (76 to 93 atoms): 22 to 64 s each on 16 vCPUs (AMD EPYC, Intel Xeon).", "rev-vdW-DF2 force constants of an adsorbate by finite differences in our DFT code, 3 runs (93 atoms): 311 to 1,095 s each on 16 vCPUs (AMD EPYC, Intel Xeon).", "rev-vdW-DF2 relaxation with a molecule's height held in our DFT code, with the learned potential PET-MAD choosing the steps, 2 runs (93 atoms): 116 to 147 s each on 16 vCPUs (AMD EPYC, Intel Xeon)."]}